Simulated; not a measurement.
{"formula": "AgGaSe2", "space_group": "I-42d", "property": "point defect", "of": {"defect": "Co on Ga's site"}, "method": {"name": "HSE06 supercell at one k-point, with the atoms held where r²SCAN+rVV10 left them after a search in PBEsol, and corrected for its size", "program": "VASP 6.6.1, with our DFT code for the band gap and the permittivities, and pydefect 0.10.1 for the correction", "known_error": "Twelve levels of V to Ni in five semiconductors, none an oxide or halide, lay 0.2 eV too near the valence band on average and up to 0.75."}, "notes": ["Charges from +2 to −2 were calculated, in a supercell of 48 atoms whose images lie 10.9 Å apart. There, at one mean-value k-point, away from Γ, VASP relaxed 25 defect structures with PBEsol, and then, with r²SCAN+rVV10, the best at each charge that the defect held. A relaxation stops, often at its first step in the second functional, once it is predicted to gain under 4 meV more in the first or 8 meV in the second, and that gain is counted. One that runs out of steps may have up to 50 meV left. The size correction (after Kumagai and Oba) uses a static permittivity of 10.4.", "VASP then ran HSE06 on four of the defect's structures and on the perfect cell, with the atoms held. Those are the states that were stable in r²SCAN or might become so, with any other spin that lay lowest in PBEsol but that neither of the two could hold, and the hybrid hasn't tested any other charge. The valence-band top is the perfect cell's highest level, moved by r²SCAN's step from its k-point to the true top, and the gap of 1.4 eV is HSE06's by our DFT code.", "Where Co has a partly filled d or f shell, its levels are less sure, since its structures and spins come from semilocal functionals, and a hybrid too can misplace such a shell.", "An electron that might trap itself beside it wasn't sought. Only the nearest neighbours are listed, so longer bonds may be left out.", "The remaining notes are on the crystal's structure and ground state.", "r²SCAN+rVV10 puts Cu's and Ag's filled d levels too high, so such a compound's gap is typically 0.6 to 1.1 eV too narrow, and can close."], "caution": "Some of these results are doubtful; see the notes after them.", "values": {"host_band_gap_eV": 1.44, "stable_charges": null, "transition_levels": [{"charges": "+1/0", "above_valence_band_eV": null, "below_conduction_band_eV": null}, {"charges": "0/-1", "above_valence_band_eV": 0.03, "below_conduction_band_eV": 1.41}]}, "structure": {"cell": {"a": 5.989, "c": 10.916}, "sites": [["Ag", "4a", 0, 0, 0], ["Ga", "4b", 0, 0, 0.5], ["Se", "8d", 0.2813, 0.25, 0.125]], "relaxed_in": "r²SCAN+rVV10", "starting_structure": "a calculated one from the Open Quantum Materials Database"}, "ground_state": {"method": "r²SCAN+rVV10", "program": "our DFT code", "energy_above_hull_meV_per_atom": 0, "magnetic_order": "none"}, "notes_on_the_results": {"notes": ["A carrier is widely spread in the hybrid. In so small a cell its exchange with itself and the size correction then make its level too deep, so that isn't settled.", "As the Fermi level rises through the gap, the defect's charge seems to go from +1 to 0, then −1. (+1/0) isn't settled, and came out 0.02 eV above the valence-band top and 1.41 eV below the conduction-band bottom. (0/−1) lies 0.03 eV above the valence-band top and 1.41 eV below the conduction-band bottom.", "Counting from the valence-band top, the study from r²SCAN+rVV10's energies, in the same gap, has (0/−1) at 0.50 eV.", "At a charge of 0, with four unpaired electrons and 72% of the atoms' spin on one Co, it has 4 Se at 2.35 Å, where Ga had 4 Se at 2.41 Å. At a charge of −1, with three unpaired electrons and 91% of the atoms' spin on one Co, it has 4 Se at 2.37 Å, where Ga had 4 Se at 2.41 Å. At a charge of +1, with one unpaired electron and 66% of the atoms' spin on one Co, it has 4 Se at 2.35 Å, where Ga had 4 Se at 2.41 Å.", "At a charge of +1 a carrier has a wide orbital, which in so small a cell gains up to 0.11 eV too much by exchange with itself, so it may be bound that much less.", "The remaining notes are on the crystal's structure and ground state.", "The crystal's relaxation began in space group Cc with 8 atoms in the primitive cell, and ended within 0.03 Å of the higher symmetry of space group I-42d.", "An estimate puts this formula's other structure higher. It rests on a stored DFT result in our DFT code's r²SCAN+rVV10."]}, "run_times": {"this_property": ["Our DFT code, r²SCAN single point, 2 runs (8 atoms): 10 s (60 k-points) and 26 s (200 k-points) on 4 vCPUs (AMD EPYC).", "Our DFT code, r²SCAN single point with band energies (8 atoms, 120 k-points, bands at 172 k-points): 15 s on 16 vCPUs (AMD EPYC).", "Our DFT code, r²SCAN single point with band energies, 2 runs (8 atoms): 17 s (5×5×5 k-mesh, bands at 4 k-points) and 19 s (120 k-points, bands at 5 k-points) on 4 vCPUs (AMD EPYC).", "Our DFT code, HSE06 single point with band energies (8 atoms, 75 k-points, bands at 3 k-points): 1.8 min on 16 vCPUs (AMD EPYC).", "Our DFT code, r²SCAN DFPT Γ-point phonons, permittivity and Born charges with their ground state (8 atoms, 120 k-points, further k-points of its own for the field's response): 1.8 min on 16 vCPUs (AMD EPYC).", "pydefect, finite-size charge corrections, 30 runs: 2 to 3 s each on 4 vCPUs, summing to 71 s.", "Its runs, timed or not, include those on the perfect crystal, and the semilocal search for the defect's structures."]}}